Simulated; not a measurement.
{"formula": "Ca3Ta4O12F2", "space_group": "R-3m", "property": "dielectric response", "method": {"name": "r²SCAN perturbation theory, at 0 K", "program": "dft", "known_error": "In our tests against measurements, in r²SCAN, electronic permittivities under 5, in transition metals' compounds, were typically 10% off (4 crystals), and static ones over 40 were from 6 to 130% too high, the largest worst (8, mostly measured at room temperature)."}, "notes": ["The indices and the reflectance, at normal incidence, hold well below the gap and above the vibrations, and the polarisability is by Clausius and Mossotti's relation. A single permittivity is a mean over directions, and the single index and the reflectance follow from the mean electronic permittivity. The principal indices are listed lowest first, and the birefringence is their spread.", "Tensors have x along a and y in the plane of a and b, and a Born tensor is that of the atom at its site's listed position, with a row for each direction of the field. An element's sites are numbered in the structure's order.", "The listed frequencies are harmonic, at Γ and transverse, with each degenerate set given once, and a negative one is imaginary. Stability away from Γ wasn't calculated.", "The values leave out spin–orbit coupling.", "The remaining notes are on the crystal's structure and ground state.", "In a wide-gap oxide of Ti, V, Nb, Ta, Mo or W, the gap in r²SCAN is typically 0 to 15% below the measured edge of absorption, by our tests."], "caution": "Some of these results are doubtful; see the notes after them.", "structure": {"cell": {"a": 7.422, "c": 17.81}, "sites": [["Ca", "9d", 0.5, 0, 0.5], ["Ta", "3b", 0, 0, 0.5], ["Ta", "9e", 0.5, 0, 0], ["O", "18h", 0.1236, 0.8764, 0.6913], ["O", "18h", 0.1302, 0.8698, 0.4415], ["F", "6c", 0, 0, 0.138]], "relaxed_in": "r²SCAN", "starting_structure": "a calculated one from the Materials Project"}, "values": {"static_permittivity": 97.9, "electronic_permittivity": 4.14, "ionic_permittivity": 93.8, "refractive_index": 2.03, "principal_refractive_indices": [1.997, 2.052, 2.052], "birefringence": 0.055, "reflectance_below_the_gap": 0.116, "electronic_polarisability_Å3_per_formula_unit": 34.6, "static_permittivity_tensor": [[115, 0, 0], [0, 115, 0], [0, 0, 63.4]], "electronic_permittivity_tensor": [[4.21, 0, 0], [0, 4.21, 0], [0, 0, 3.99]], "born_charges_e": [{"site": "Ca", "mean": 2.47, "tensor": [[2.58, 0, 0], [0, 2.39, 0.26], [0, 0.37, 2.45]]}, {"site": "Ta1", "mean": 7.37, "tensor": [[7.0, 0, 0], [0, 7.0, 0], [0, 0, 8.11]]}, {"site": "Ta2", "mean": 7.6, "tensor": [[6.39, 0, 0], [0, 9.49, -0.07], [0, -0.37, 6.93]]}, {"site": "O1", "mean": -2.96, "tensor": [[-2.48, -1.94, -0.23], [-1.94, -4.72, 0.13], [-0.27, 0.15, -1.67]]}, {"site": "O2", "mean": -2.89, "tensor": [[-2.74, 0.79, 1.36], [0.79, -1.83, -0.79], [1.44, -0.83, -4.09]]}, {"site": "F", "mean": -1.27, "tensor": [[-1.49, 0, 0], [0, -1.49, 0], [0, 0, -0.85]]}], "infrared_active_frequencies_cm-1": [50, 54, 83, 91, 110, 111, 128, 155, 160, 233, 243, 265, 298, 333, 341, 365, 389, 409, 422, 534, 555, 623], "permittivity_that_each_adds": [31.5, 4.84, 5.17, 0.32, 16.7, 23.6, 0.25, 2.67, 0.3, 0.09, 0.12, 0.2, 0.45, 4.57, 0.68, 0.64, 0.15, 0.04, 0.02, 1.01, 0.48, 0.04], "other_optical_frequencies_cm-1": [-16, 75, 193, 227, 241, 243, 305, 306, 342, 359, 456, 469, 515, 539, 640, 669, 903, 913], "highest_polar_longitudinal_frequency_cm-1": 787}, "ground_state": {"method": "r²SCAN", "program": "dft", "energy_above_hull_meV_per_atom": 21, "magnetic_order": "none"}, "notes_on_the_results": {"notes": ["Of the 93.8 that the ions add to the mean permittivity, 31.5 comes from the vibration at 50 cm⁻¹ (kinetic energy 80% Ta and 10% Ca), 23.6 from that at 111 cm⁻¹ (51% Ca, 28% O and 21% Ta) and 16.7 from that at 110 cm⁻¹ (39% O, 25% Ta, 20% Ca and 16% F).", "The lowest optical vibration's kinetic energy is 90% Ta, and the highest one's 100% O.", "The lowest frequency is too near zero to tell whether the crystal would distort, since for such a vibration a real one under 20 cm⁻¹ can't be told from an imaginary one.", "By site, the lowest vibration's kinetic energy is 90% Ta2.", "The structure's symmetry forbids piezoelectricity.", "The remaining notes are on the crystal's structure and ground state.", "Another structure of this formula, one from the Materials Project in space group P4_332, lies 18 meV per atom below the crystal."]}, "run_times": {"this_property": ["r²SCAN DFPT Γ-point phonons, permittivity and Born charges with their ground state (21 atoms, 50 k-points, further k-points of its own for the field's response): 2.5 min on 4 vCPUs (Intel Xeon 6975P-C)."]}}